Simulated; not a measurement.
{"formula": "ZrFeNiAl", "space_group": "F-43m", "property": "Bader charges", "method": {"name": "r²SCAN, with Bader's analysis of the density", "program": "our DFT code", "known_error": "In our tests on over 100 crystals, our DFT code's and VASP's mean charges of an element differed by 0.01 e in the median, and by about 0.3 e at most, in perchlorates, where our DFT code's match a calculation with all the electrons."}, "notes": ["A Bader charge is not an oxidation state: in a salt it's usually smaller, and in an alloy it also counts how the atoms share the space.", "Our own script averages the atoms' charges, and gives any maximum of the density on a bond between two like atoms of a non-metal or metalloid to those atoms.", "Electrons between the atoms, as in an electride, count as an atom's unless the density has a maximum there.", "The remaining notes are on the crystal's structure and ground state.", "r²SCAN puts the magnetic metals Cr, Fe and Co too low in energy beside many of their compounds, so one that has been made can seem unstable, most of all where that element is among its competing phases.", "r²SCAN can give a metal moments that are too large, or that the real one lacks, and can choose the wrong order."], "values": {"mean_charges_e": {"Zr": 1.41, "Fe": -1.14, "Ni": -1.35, "Al": 1.08}, "mean_basin_volumes_Å3": {"Zr": 13.1, "Fe": 17.0, "Ni": 17.1, "Al": 9.7}}, "structure": {"cell": {"a": 6.105}, "sites": [["Zr", "4a", 0, 0, 0], ["Fe", "4c", 0.25, 0.25, 0.25], ["Ni", "4d", 0.75, 0.75, 0.75], ["Al", "4b", 0.5, 0.5, 0.5]], "relaxed_in": "r²SCAN", "starting_structure": "a calculated one from the Open Quantum Materials Database"}, "ground_state": {"method": "r²SCAN", "program": "our DFT code", "energy_above_hull_meV_per_atom": 116, "magnetic_order": "antiferromagnetic"}, "run_times": {"this_property": ["Our DFT code, r²SCAN single point with Bader charges (8 atoms, 768 k-points, spin-polarised): 2.4 min on 4 vCPUs (Intel Xeon)."]}}